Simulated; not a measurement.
{"formula": "LiMgInF6", "space_group": "P4_2nm", "property": "Bader charges", "method": {"name": "r²SCAN, with Bader's analysis of the density", "program": "our DFT code", "known_error": "In our tests on over 100 crystals, our DFT code's and VASP's mean charges of an element differed by 0.01 e in the median, and by about 0.3 e at most, in perchlorates, where our DFT code's match a calculation with all the electrons."}, "notes": ["A Bader charge is not an oxidation state: in a salt it's usually smaller, and in an alloy it also counts how the atoms share the space.", "Our own script averages the atoms' charges, and gives any maximum of the density on a bond between two like atoms of a non-metal or metalloid to those atoms.", "The remaining notes are on the crystal's structure and ground state.", "The gap of a halide in r²SCAN is typically 25 to 35% too narrow, by our tests."], "values": {"mean_charges_e": {"Li": 0.93, "Mg": 1.8, "In": 2.21, "F": -0.82}, "mean_basin_volumes_Å3": {"Li": 3.0, "Mg": 4.5, "In": 11.1, "F": 14.4}}, "structure": {"cell": {"a": 4.741, "c": 9.365}, "sites": [["Li", "2a", 0, 0, 0], ["Mg", "2a", 0, 0, 0.3309], ["In", "2a", 0, 0, 0.6661], ["F", "4c", 0.1906, 0.1906, 0.1693], ["F", "4c", 0.1963, 0.1963, 0.4927], ["F", "4c", 0.2041, 0.2041, 0.8331]], "relaxed_in": "r²SCAN", "starting_structure": "a calculated one from the Alexandria database"}, "ground_state": {"method": "r²SCAN", "program": "our DFT code", "energy_above_hull_meV_per_atom": 11, "magnetic_order": "none"}, "notes_on_the_results": {"notes": ["The remaining notes are on the crystal's structure and ground state.", "The crystal lies 11 meV per atom above another structure of this formula, one from our own calculations in space group P312."]}, "run_times": {"this_property": ["Our DFT code, r²SCAN single point with Bader charges (18 atoms, 192 k-points): 35 s on 4 vCPUs (Intel Xeon)."]}}